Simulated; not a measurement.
{"formula": "BaRuRhAs2", "space_group": "I-4m2", "property": "Bader charges", "method": {"name": "r²SCAN, with Bader's analysis of the density", "program": "our DFT code", "known_error": "In our tests on over 100 crystals, our DFT code's and VASP's mean charges of an element differed by 0.01 e in the median, and by about 0.3 e at most, in perchlorates, where our DFT code's match a calculation with all the electrons."}, "notes": ["A Bader charge is not an oxidation state: in a salt it's usually smaller, and in an alloy it also counts how the atoms share the space.", "Our own script averages the atoms' charges, and gives any maximum of the density on a bond between two like atoms of a non-metal or metalloid to those atoms.", "Electrons between the atoms, as in an electride, count as an atom's unless the density has a maximum there."], "values": {"mean_charges_e": {"Ba": 1.34, "Ru": -0.12, "Rh": -0.32, "As": -0.45}, "mean_basin_volumes_Å3": {"Ba": 26.6, "Ru": 18.3, "Rh": 18.4, "As": 22.1}}, "structure": {"cell": {"a": 4.1, "c": 12.796}, "sites": [["Ba", "2a", 0, 0, 0], ["Ru", "2c", 0, 0.5, 0.25], ["Rh", "2d", 0, 0.5, 0.75], ["As", "4e", 0, 0, 0.3516]], "relaxed_in": "r²SCAN", "starting_structure": "a calculated one from the Open Quantum Materials Database"}, "ground_state": {"method": "r²SCAN", "program": "our DFT code", "energy_above_hull_meV_per_atom": 0, "magnetic_order": "none"}, "run_times": {"this_property": ["Our DFT code, r²SCAN single point with Bader charges (5 atoms, 800 k-points): 21 s on 4 vCPUs (AMD EPYC)."]}}